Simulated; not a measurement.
{"material": "amorphous P₀.₆Al₀.₄O₂.₁ on GaN", "family": "amorphous insulators on GaN and silicon carbide", "design": {"channel": "GaN", "host": "P", "guest": "Al", "share": 0.4, "nitrogen": 0}, "what": "one periodic stack of amorphous P₀.₆Al₀.₄O₂.₁ and GaN(0001), with two interfaces", "formula": "Al16Ga120H18N120O93P24", "method": "Quenched from the melt with the learned potential PET-MAD, and partly relaxed in r²SCAN with the channel's inner planes held. The barriers use this stack's line-up, HSE06 edges for the channel, and dielectric-dependent PBE0 edges for the vibrating glass. The channel is two mirrored halves, whose backs are capped with hydrogen and face each other across a gap.", "check_against_measurements": {"summary": "Barriers for holes were compared with 18 photoemission values from three groups, mostly of simple oxides on GaN. A change of insulator within one group's values was 0.63 eV off, against 1.03 eV for predicting no change, but among the metal oxides alone it was hardly better than predicting no change. Barriers for electrons failed the same check (1.6 eV off, no better than no change), and oxynitrides, the interface's own dipole and the other properties are unchecked.", "properties": {"barrier for holes": {"bar": "missed, with an error in a change of 0.63 eV, where 0.5 was allowed and predicting no change gives 1.03", "least_change_taken_as_resolved": "0.65 eV"}}, "failed": {"barrier for electrons": "an error in a change of 1.63 eV, against a bar of 0.50 and 1.60 for predicting no change"}}, "known_limit": "Against 12 measured cases on GaN and SiC, ten of this method's conduction edges were within about 0.8 eV, as often high as low. MgO's was about 3 eV too low, and that of an oxide of Al and Ti 1.5 eV too high. So a change in the barrier for electrons between insulators was no better than predicting none.", "caveats": ["By our own rule, a cell is partly crystallised if its cations' strongest Bragg peak is over half a perfect crystal's. Glassy ones have 0.15 to 0.4 of it, and some lie between.", "The hybrid's gaps of these glasses can miss those of real films by about 2 eV either way. Silica's is 9.9 eV against a measured 8.9 (Afanas'ev and Stesmans, 2000), and MgO's barriers on GaN are 2.3 eV for holes and 0.1 for electrons, against a measured 1.2 and 2.8 (Supardan and colleagues, 2019)."], "quench_ps": 13.8, "partly_crystallised": false, "strongest_bragg_peak_of_the_cations": 0.263, "barriers_ev": {"electrons": 4.482, "holes": 1.609}, "r2scan_gap_at_one_k_point_ev": 0.81, "largest_force_left_ev_angstrom": 0.063, "structure_from_learned_potential": {"lattice_angstrom": [[9.567, 5.524, 0.0], [-9.567, 5.524, 0.0], [0.0, 0.0, 49.75]], "sites_fractional": [["Ga", 0.9788, 0.4837, 0.5632], ["Ga", 0.1633, 0.8235, 0.5617], ["Ga", 0.0026, 0.9927, 0.5639], ["Ga", 0.1599, 0.3254, 0.5627], ["Ga", 0.3316, 0.6562, 0.5659], ["Ga", 0.3372, 0.1606, 0.5646], ["Ga", 0.5005, 0.4915, 0.5656], ["Ga", 0.6645, 0.8257, 0.5613], ["Ga", 0.4973, 0.9872, 0.5619], ["Ga", 0.6769, 0.3346, 0.5632], ["Ga", 0.8343, 0.6676, 0.5629], ["Ga", 0.8285, 0.1597, 0.5634], ["N", 0.159, 0.6507, 0.5526], ["N", 0.3325, 0.9917, 0.5512], ["N", 0.1688, 0.1618, 0.552], ["N", 0.3312, 0.4894, 0.552], ["N", 0.4951, 0.8209, 0.5496], ["N", 0.5038, 0.3253, 0.5515], ["N", 0.6646, 0.6604, 0.5511], ["N", 0.8363, 0.9974, 0.5515], ["N", 0.6624, 0.1586, 0.5509], ["N", 0.8306, 0.5041, 0.5488], ["N", 0.0005, 0.8301, 0.549], ["N", 0.9924, 0.3263, 0.5505], ["Ga", 0.1661, 0.6639, 0.5124], ["Ga", 0.3334, 0.9995, 0.5116], ["Ga", 0.1671, 0.1657, 0.5121], ["Ga", 0.3339, 0.4992, 0.5124], ["Ga", 0.4989, 0.8312, 0.5111], ["Ga", 0.5006, 0.3325, 0.5122], ["Ga", 0.6663, 0.6651, 0.5117], ["Ga", 0.8344, 0.0002, 0.5117], ["Ga", 0.6661, 0.1659, 0.5115], ["Ga", 0.8333, 0.5011, 0.5105], ["Ga", 0.9997, 0.8329, 0.5109], ["Ga", 0.9991, 0.3328, 0.5112], ["N", 0.0, 0.5, 0.4989], ["N", 0.1667, 0.8333, 0.4989], ["N", 0.0, 0.0, 0.4989], ["N", 0.1667, 0.3333, 0.4989], ["N", 0.3333, 0.6667, 0.4989], ["N", 0.3333, 0.1667, 0.4989], ["N", 0.5, 0.5, 0.4989], ["N", 0.6667, 0.8333, 0.4989], ["N", 0.5, 0.0, 0.4989], ["N", 0.6667, 0.3333, 0.4989], ["N", 0.8333, 0.6667, 0.4989], ["N", 0.8333, 0.1667, 0.4989], ["Ga", 0.0, 0.5, 0.4596], ["Ga", 0.1667, 0.8333, 0.4596], ["Ga", 0.0, 0.0, 0.4596], ["Ga", 0.1667, 0.3333, 0.4596], ["Ga", 0.3333, 0.6667, 0.4596], ["Ga", 0.3333, 0.1667, 0.4596], ["Ga", 0.5, 0.5, 0.4596], ["Ga", 0.6667, 0.8333, 0.4596], ["Ga", 0.5, 0.0, 0.4596], ["Ga", 0.6667, 0.3333, 0.4596], ["Ga", 0.8333, 0.6667, 0.4596], ["Ga", 0.8333, 0.1667, 0.4596], ["N", 0.1667, 0.6667, 0.4467], ["N", 0.3333, 1.0, 0.4467], ["N", 0.1667, 0.1667, 0.4467], ["N", 0.3333, 0.5, 0.4467], ["N", 0.5, 0.8333, 0.4467], ["N", 0.5, 0.3333, 0.4467], ["N", 0.6667, 0.6667, 0.4467], ["N", 0.8333, 1.0, 0.4467], ["N", 0.6667, 0.1667, 0.4467], ["N", 0.8333, 0.5, 0.4467], ["N", 0.0, 0.8333, 0.4467], ["N", 1.0, 0.3333, 0.4467], ["Ga", 0.1667, 0.6667, 0.4074], ["Ga", 0.3333, 1.0, 0.4074], ["Ga", 0.1667, 0.1667, 0.4074], ["Ga", 0.3333, 0.5, 0.4074], ["Ga", 0.5, 0.8333, 0.4074], ["Ga", 0.5, 0.3333, 0.4074], ["Ga", 0.6667, 0.6667, 0.4074], ["Ga", 0.8333, 1.0, 0.4074], ["Ga", 0.6667, 0.1667, 0.4074], ["Ga", 0.8333, 0.5, 0.4074], ["Ga", 0.0, 0.8333, 0.4074], ["Ga", 1.0, 0.3333, 0.4074], ["N", 0.0, 0.5, 0.3945], ["N", 0.1667, 0.8333, 0.3945], ["N", 0.0, 0.0, 0.3945], ["N", 0.1667, 0.3333, 0.3945], ["N", 0.3333, 0.6667, 0.3945], ["N", 0.3333, 0.1667, 0.3945], ["N", 0.5, 0.5, 0.3945], ["N", 0.6667, 0.8333, 0.3945], ["N", 0.5, 0.0, 0.3945], ["N", 0.6667, 0.3333, 0.3945], ["N", 0.8333, 0.6667, 0.3945], ["N", 0.8333, 0.1667, 0.3945], ["Ga", 0.0, 0.5, 0.3552], ["Ga", 0.1667, 0.8333, 0.3552], ["Ga", 0.0, 0.0, 0.3552], ["Ga", 0.1667, 0.3333, 0.3552], ["Ga", 0.3333, 0.6667, 0.3552], ["Ga", 0.3333, 0.1667, 0.3552], ["Ga", 0.5, 0.5, 0.3552], ["Ga", 0.6667, 0.8333, 0.3552], ["Ga", 0.5, 0.0, 0.3552], ["Ga", 0.6667, 0.3333, 0.3552], ["Ga", 0.8333, 0.6667, 0.3552], ["Ga", 0.8333, 0.1667, 0.3552], ["N", 0.1667, 0.6667, 0.3423], ["N", 0.3333, 1.0, 0.3423], ["N", 0.1667, 0.1667, 0.3423], ["N", 0.3333, 0.5, 0.3423], ["N", 0.5, 0.8333, 0.3423], ["N", 0.5, 0.3333, 0.3423], ["N", 0.6667, 0.6667, 0.3423], ["N", 0.8333, 1.0, 0.3423], ["N", 0.6667, 0.1667, 0.3423], ["N", 0.8333, 0.5, 0.3423], ["N", 0.0, 0.8333, 0.3423], ["N", 1.0, 0.3333, 0.3423], ["H", 0.3333, 1.0, 0.3218], ["H", 0.1667, 0.1667, 0.3218], ["H", 0.3333, 0.5, 0.3218], ["H", 0.5, 0.8333, 0.3218], ["H", 0.6667, 0.6667, 0.3218], ["H", 0.6667, 0.1667, 0.3218], ["H", 0.8333, 0.5, 0.3218], ["H", 0.0, 0.8333, 0.3218], ["H", 1.0, 0.3333, 0.3218], ["Ga", 0.9976, 0.4987, 0.9993], ["Ga", 0.1702, 0.8391, 0.9993], ["Ga", 0.9986, 0.0078, 0.0007], ["Ga", 0.1676, 0.3342, 0.0007], ["Ga", 0.3372, 0.6703, 0.9978], ["Ga", 0.3362, 0.1745, 0.0024], ["Ga", 0.4993, 0.5081, 0.9992], ["Ga", 0.6723, 0.8317, 0.9992], ["Ga", 0.5046, 0.0049, 0.0018], ["Ga", 0.6684, 0.3369, 0.0008], ["Ga", 0.8325, 0.6665, 0.0013], ["Ga", 0.8351, 0.1668, 0.9988], ["N", 0.1667, 0.6682, 0.0109], ["N", 0.3353, 0.0052, 0.0131], ["N", 0.1687, 0.1701, 0.0143], ["N", 0.3301, 0.5042, 0.013], ["N", 0.504, 0.8339, 0.0117], ["N", 0.5048, 0.3423, 0.0128], ["N", 0.6676, 0.6675, 0.0138], ["N", 0.8284, 0.0011, 0.0136], ["N", 0.6691, 0.1699, 0.0133], ["N", 0.8358, 0.5027, 0.0135], ["N", 0.0027, 0.8383, 0.0113], ["N", 0.0009, 0.3337, 0.0122], ["Ga", 0.1669, 0.6663, 0.0512], ["Ga", 0.3334, 0.0006, 0.0525], ["Ga", 0.1667, 0.1673, 0.0528], ["Ga", 0.333, 0.5009, 0.052], ["Ga", 0.5009, 0.8324, 0.0516], ["Ga", 0.5015, 0.3356, 0.0522], ["Ga", 0.6663, 0.6668, 0.0524], ["Ga", 0.8319, 0.0002, 0.0522], ["Ga", 0.6676, 0.1672, 0.0523], ["Ga", 0.8339, 0.5003, 0.0524], ["Ga", 0.0007, 0.8343, 0.0517], ["Ga", 0.0, 0.333, 0.0518], ["N", 0.0, 0.5, 0.0651], ["N", 0.1667, 0.8333, 0.0651], ["N", 0.0, 0.0, 0.0651], ["N", 0.1667, 0.3333, 0.0651], ["N", 0.3333, 0.6667, 0.0651], ["N", 0.3333, 0.1667, 0.0651], ["N", 0.5, 0.5, 0.0651], ["N", 0.6667, 0.8333, 0.0651], ["N", 0.5, 0.0, 0.0651], ["N", 0.6667, 0.3333, 0.0651], ["N", 0.8333, 0.6667, 0.0651], ["N", 0.8333, 0.1667, 0.0651], ["Ga", 0.0, 0.5, 0.1044], ["Ga", 0.1667, 0.8333, 0.1044], ["Ga", 0.0, 0.0, 0.1044], ["Ga", 0.1667, 0.3333, 0.1044], ["Ga", 0.3333, 0.6667, 0.1044], ["Ga", 0.3333, 0.1667, 0.1044], ["Ga", 0.5, 0.5, 0.1044], ["Ga", 0.6667, 0.8333, 0.1044], ["Ga", 0.5, 0.0, 0.1044], ["Ga", 0.6667, 0.3333, 0.1044], ["Ga", 0.8333, 0.6667, 0.1044], ["Ga", 0.8333, 0.1667, 0.1044], ["N", 0.1667, 0.6667, 0.1173], ["N", 0.3333, 1.0, 0.1173], ["N", 0.1667, 0.1667, 0.1173], ["N", 0.3333, 0.5, 0.1173], ["N", 0.5, 0.8333, 0.1173], ["N", 0.5, 0.3333, 0.1173], ["N", 0.6667, 0.6667, 0.1173], ["N", 0.8333, 1.0, 0.1173], ["N", 0.6667, 0.1667, 0.1173], ["N", 0.8333, 0.5, 0.1173], ["N", 0.0, 0.8333, 0.1173], ["N", 1.0, 0.3333, 0.1173], ["Ga", 0.1667, 0.6667, 0.1566], ["Ga", 0.3333, 1.0, 0.1566], ["Ga", 0.1667, 0.1667, 0.1566], ["Ga", 0.3333, 0.5, 0.1566], ["Ga", 0.5, 0.8333, 0.1566], ["Ga", 0.5, 0.3333, 0.1566], ["Ga", 0.6667, 0.6667, 0.1566], ["Ga", 0.8333, 1.0, 0.1566], ["Ga", 0.6667, 0.1667, 0.1566], ["Ga", 0.8333, 0.5, 0.1566], ["Ga", 0.0, 0.8333, 0.1566], ["Ga", 1.0, 0.3333, 0.1566], ["N", 0.0, 0.5, 0.1695], ["N", 0.1667, 0.8333, 0.1695], ["N", 0.0, 0.0, 0.1695], ["N", 0.1667, 0.3333, 0.1695], ["N", 0.3333, 0.6667, 0.1695], ["N", 0.3333, 0.1667, 0.1695], ["N", 0.5, 0.5, 0.1695], ["N", 0.6667, 0.8333, 0.1695], ["N", 0.5, 0.0, 0.1695], ["N", 0.6667, 0.3333, 0.1695], ["N", 0.8333, 0.6667, 0.1695], ["N", 0.8333, 0.1667, 0.1695], ["Ga", 0.0, 0.5, 0.2088], ["Ga", 0.1667, 0.8333, 0.2088], ["Ga", 0.0, 0.0, 0.2088], ["Ga", 0.1667, 0.3333, 0.2088], ["Ga", 0.3333, 0.6667, 0.2088], ["Ga", 0.3333, 0.1667, 0.2088], ["Ga", 0.5, 0.5, 0.2088], ["Ga", 0.6667, 0.8333, 0.2088], ["Ga", 0.5, 0.0, 0.2088], ["Ga", 0.6667, 0.3333, 0.2088], ["Ga", 0.8333, 0.6667, 0.2088], ["Ga", 0.8333, 0.1667, 0.2088], ["N", 0.1667, 0.6667, 0.2217], ["N", 0.3333, 1.0, 0.2217], ["N", 0.1667, 0.1667, 0.2217], ["N", 0.3333, 0.5, 0.2217], ["N", 0.5, 0.8333, 0.2217], ["N", 0.5, 0.3333, 0.2217], ["N", 0.6667, 0.6667, 0.2217], ["N", 0.8333, 1.0, 0.2217], ["N", 0.6667, 0.1667, 0.2217], ["N", 0.8333, 0.5, 0.2217], ["N", 0.0, 0.8333, 0.2217], ["N", 1.0, 0.3333, 0.2217], ["H", 0.3333, 1.0, 0.2422], ["H", 0.1667, 0.1667, 0.2422], ["H", 0.3333, 0.5, 0.2422], ["H", 0.5, 0.8333, 0.2422], ["H", 0.6667, 0.6667, 0.2422], ["H", 0.6667, 0.1667, 0.2422], ["H", 0.8333, 0.5, 0.2422], ["H", 0.0, 0.8333, 0.2422], ["H", 1.0, 0.3333, 0.2422], ["P", 0.4243, 0.0235, 0.9024], ["O", 0.1161, 0.4871, 0.6262], ["O", 0.6908, 0.3346, 0.9638], ["O", 0.9925, 0.0747, 0.9684], ["P", 0.5207, 0.8889, 0.6633], ["Al", 0.2954, 0.2016, 0.8998], ["Al", 0.7276, 0.2742, 0.8914], ["O", 0.025, 0.251, 0.6464], ["O", 0.487, 0.4766, 0.7602], ["P", 0.4111, 0.1498, 0.6281], ["O", 0.3232, 0.0136, 0.6431], ["O", 0.9412, 0.524, 0.8061], ["O", 0.255, 0.0392, 0.8255], ["O", 0.5386, 0.7731, 0.6789], ["O", 0.4217, 0.6468, 0.9091], ["O", 0.4411, 0.5336, 0.7024], ["O", 0.3772, 0.1172, 0.9155], ["P", 0.5516, 0.8739, 0.8397], ["P", 0.6459, 0.9561, 0.6101], ["P", 0.4405, 0.6679, 0.8788], ["O", 0.7205, 0.8275, 0.9628], ["O", 0.0838, 0.4455, 0.8425], ["O", 0.1751, 0.5368, 0.7229], ["O", 0.8044, 0.9026, 0.801], ["O", 0.051, 0.246, 0.8688], ["O", 0.03, 0.4645, 0.7652], ["O", 0.9111, 0.8511, 0.9322], ["O", 0.1988, 0.3491, 0.9627], ["O", 0.5148, 0.9468, 0.5984], ["Al", 0.986, 0.0325, 0.9356], ["O", 0.5824, 0.1003, 0.8987], ["O", 0.9177, 0.211, 0.8255], ["O", 0.2983, 0.5756, 0.6675], ["O", 0.0642, 0.0926, 0.8144], ["O", 0.349, 0.2308, 0.9663], ["O", 0.1105, 0.8801, 0.7318], ["O", 0.3025, 0.2393, 0.7943], ["O", 0.6614, 0.7021, 0.7345], ["O", 0.2238, 0.4119, 0.7611], ["O", 0.8202, 0.1995, 0.9623], ["Al", 0.2548, 0.5543, 0.829], ["O", 0.5142, 0.7385, 0.8253], ["O", 0.0977, 0.7104, 0.7705], ["O", 0.5316, 0.4736, 0.6], ["O", 0.0121, 0.4203, 0.6797], ["P", 0.0633, 0.5846, 0.7885], ["O", 0.8795, 0.1591, 0.6863], ["O", 0.3718, 0.8885, 0.9213], ["O", 0.1727, 0.16, 0.9296], ["O", 0.4015, 0.2904, 0.8727], ["P", 0.4499, 0.6032, 0.6772], ["O", 0.3443, 0.965, 0.8764], ["O", 0.6687, 0.6548, 0.9249], ["O", 0.1357, 0.96, 0.6842], ["Al", 0.4881, 0.5665, 0.9315], ["O", 0.3708, 0.3746, 0.9248], ["O", 0.8919, 0.8329, 0.7059], ["O", 0.2171, 0.8646, 0.9618], ["O", 0.93, 0.0754, 0.9058], ["P", 0.126, 0.3538, 0.6241], ["O", 0.4423, 0.9135, 0.8316], ["O", 0.1625, 0.9996, 0.7791], ["O", 0.6963, 0.9922, 0.8364], ["O", 0.5306, 0.8314, 0.8719], ["P", 0.7969, 0.7618, 0.8043], ["Al", 0.9349, 0.1261, 0.7177], ["Al", 0.7399, 0.2504, 0.6185], ["Al", 0.3832, 0.0253, 0.8424], ["O", 0.7863, 0.9637, 0.727], ["O", 0.8159, 0.334, 0.922], ["O", 0.3363, 0.1443, 0.6014], ["P", 0.9701, 0.303, 0.85], ["O", 0.351, 0.6486, 0.6013], ["O", 0.2057, 0.6156, 0.8009], ["P", 0.1922, 0.092, 0.8037], ["O", 0.8541, 0.2944, 0.8677], ["O", 0.5253, 0.194, 0.8449], ["O", 0.434, 0.2769, 0.6444], ["O", 0.73, 0.694, 0.8307], ["O", 0.5108, 0.5739, 0.652], ["O", 0.3058, 0.6175, 0.8631], ["O", 0.9321, 0.7673, 0.7983], ["O", 0.3669, 0.4924, 0.8151], ["P", 0.003, 0.0916, 0.8787], ["Al", 0.3446, 0.4052, 0.7835], ["O", 0.0257, 0.8174, 0.6399], ["O", 0.8968, 0.8556, 0.755], ["P", 0.8208, 0.333, 0.9526], ["Al", 0.8805, 0.0351, 0.8251], ["P", 0.7756, 0.7451, 0.9464], ["O", 0.477, 0.5566, 0.9657], ["O", 0.6742, 0.662, 0.7838], ["Al", 0.2857, 0.6429, 0.6328], ["O", 0.0119, 0.9532, 0.6001], ["O", 0.6558, 0.3735, 0.8789], ["Al", 0.1607, 0.5789, 0.6895], ["O", 0.7674, 0.111, 0.6032], ["O", 0.5604, 0.1792, 0.6206], ["P", 0.0616, 0.9417, 0.7106], ["O", 0.0731, 0.2786, 0.5973], ["O", 0.1406, 0.8144, 0.5984], ["O", 0.3981, 0.8146, 0.644], ["O", 0.8131, 0.2761, 0.65], ["P", 0.929, 0.2794, 0.667], ["O", 0.2704, 0.3795, 0.6291], ["O", 0.1674, 0.718, 0.6725], ["O", 0.682, 0.8513, 0.5988], ["P", 0.8052, 0.8374, 0.7316], ["P", 0.0114, 0.8193, 0.6099], ["P", 0.2726, 0.2826, 0.9488], ["O", 0.1395, 0.0903, 0.8817], ["Al", 0.5429, 0.5836, 0.8335], ["P", 0.3519, 0.8668, 0.9531], ["O", 0.5176, 0.5952, 0.8688], ["P", 0.5382, 0.3266, 0.8578], ["O", 0.533, 0.0001, 0.6805], ["O", 0.9567, 0.4633, 0.9626], ["O", 0.0054, 0.2852, 0.7338], ["P", 0.6422, 0.5761, 0.7566], ["O", 0.8765, 0.6893, 0.5996], ["O", 0.9079, 0.9884, 0.8583], ["O", 0.0661, 0.0803, 0.7166], ["Al", 0.0416, 0.8331, 0.7677], ["O", 0.5612, 0.4304, 0.836], ["O", 0.4834, 0.9933, 0.9644], ["O", 0.8087, 0.6525, 0.9644], ["O", 0.3434, 0.7284, 0.9606], ["Al", 0.1771, 0.871, 0.6606], ["O", 0.7389, 0.5297, 0.7485], ["O", 0.6514, 0.9529, 0.6414], ["Al", 0.4501, 0.4303, 0.6302], ["O", 0.8123, 0.3661, 0.5915], ["P", 0.1138, 0.4267, 0.7457]]}, "structure_after_r2scan": {"lattice_angstrom": [[9.567, 5.524, 0.0], [-9.567, 5.524, 0.0], [0.0, 0.0, 49.75]], "sites_fractional": [["Ga", 0.9806, 0.4874, 0.5634], ["Ga", 0.1633, 0.8261, 0.5622], ["Ga", 0.0024, 0.9961, 0.5635], ["Ga", 0.1614, 0.3295, 0.5633], ["Ga", 0.3297, 0.6609, 0.5675], ["Ga", 0.3383, 0.1631, 0.5649], ["Ga", 0.5011, 0.494, 0.5658], ["Ga", 0.6648, 0.8281, 0.5618], ["Ga", 0.4989, 0.9901, 0.5626], ["Ga", 0.6777, 0.3374, 0.5636], ["Ga", 0.8342, 0.6696, 0.5628], ["Ga", 0.8297, 0.1628, 0.5636], ["N", 0.1585, 0.6542, 0.5525], ["N", 0.3335, 0.9938, 0.5515], ["N", 0.1701, 0.1654, 0.5522], ["N", 0.3321, 0.4948, 0.5528], ["N", 0.4953, 0.8231, 0.5502], ["N", 0.5043, 0.3279, 0.5517], ["N", 0.665, 0.663, 0.5511], ["N", 0.8361, 0.9997, 0.5513], ["N", 0.6635, 0.1616, 0.551], ["N", 0.8314, 0.5061, 0.5488], ["N", 0.0009, 0.8328, 0.549], ["N", 0.9932, 0.329, 0.5506], ["Ga", 0.166, 0.6644, 0.5126], ["Ga", 0.3336, 0.9996, 0.5119], ["Ga", 0.1675, 0.1664, 0.5123], ["Ga", 0.3339, 0.5003, 0.5129], ["Ga", 0.4986, 0.8312, 0.5115], ["Ga", 0.5008, 0.3329, 0.5124], ["Ga", 0.6663, 0.6655, 0.5118], ["Ga", 0.8343, 0.0004, 0.5118], ["Ga", 0.6661, 0.1662, 0.5117], ["Ga", 0.8334, 0.5013, 0.5106], ["Ga", 0.9998, 0.8331, 0.5109], ["Ga", 0.9991, 0.3331, 0.5114], ["N", 0.0, 0.5, 0.4989], ["N", 0.1667, 0.8333, 0.4989], ["N", 0.0, 0.0, 0.4989], ["N", 0.1667, 0.3333, 0.4989], ["N", 0.3333, 0.6667, 0.4989], ["N", 0.3333, 0.1667, 0.4989], ["N", 0.5, 0.5, 0.4989], ["N", 0.6667, 0.8333, 0.4989], ["N", 0.5, 0.0, 0.4989], ["N", 0.6667, 0.3333, 0.4989], ["N", 0.8333, 0.6667, 0.4989], ["N", 0.8333, 0.1667, 0.4989], ["Ga", 0.0, 0.5, 0.4596], ["Ga", 0.1667, 0.8333, 0.4596], ["Ga", 0.0, 0.0, 0.4596], ["Ga", 0.1667, 0.3333, 0.4596], ["Ga", 0.3333, 0.6667, 0.4596], ["Ga", 0.3333, 0.1667, 0.4596], ["Ga", 0.5, 0.5, 0.4596], ["Ga", 0.6667, 0.8333, 0.4596], ["Ga", 0.5, 0.0, 0.4596], ["Ga", 0.6667, 0.3333, 0.4596], ["Ga", 0.8333, 0.6667, 0.4596], ["Ga", 0.8333, 0.1667, 0.4596], ["N", 0.1667, 0.6667, 0.4467], ["N", 0.3333, 1.0, 0.4467], ["N", 0.1667, 0.1667, 0.4467], ["N", 0.3333, 0.5, 0.4467], ["N", 0.5, 0.8333, 0.4467], ["N", 0.5, 0.3333, 0.4467], ["N", 0.6667, 0.6667, 0.4467], ["N", 0.8333, 1.0, 0.4467], ["N", 0.6667, 0.1667, 0.4467], ["N", 0.8333, 0.5, 0.4467], ["N", 0.0, 0.8333, 0.4467], ["N", 1.0, 0.3333, 0.4467], ["Ga", 0.1667, 0.6667, 0.4074], ["Ga", 0.3333, 1.0, 0.4074], ["Ga", 0.1667, 0.1667, 0.4074], ["Ga", 0.3333, 0.5, 0.4074], ["Ga", 0.5, 0.8333, 0.4074], ["Ga", 0.5, 0.3333, 0.4074], ["Ga", 0.6667, 0.6667, 0.4074], ["Ga", 0.8333, 1.0, 0.4074], ["Ga", 0.6667, 0.1667, 0.4074], ["Ga", 0.8333, 0.5, 0.4074], ["Ga", 0.0, 0.8333, 0.4074], ["Ga", 1.0, 0.3333, 0.4074], ["N", 0.0, 0.5, 0.3945], ["N", 0.1667, 0.8333, 0.3945], ["N", 0.0, 0.0, 0.3945], ["N", 0.1667, 0.3333, 0.3945], ["N", 0.3333, 0.6667, 0.3945], ["N", 0.3333, 0.1667, 0.3945], ["N", 0.5, 0.5, 0.3945], ["N", 0.6667, 0.8333, 0.3945], ["N", 0.5, 0.0, 0.3945], ["N", 0.6667, 0.3333, 0.3945], ["N", 0.8333, 0.6667, 0.3945], ["N", 0.8333, 0.1667, 0.3945], ["Ga", 0.0, 0.5, 0.3552], ["Ga", 0.1667, 0.8333, 0.3552], ["Ga", 0.0, 0.0, 0.3552], ["Ga", 0.1667, 0.3333, 0.3552], ["Ga", 0.3333, 0.6667, 0.3552], ["Ga", 0.3333, 0.1667, 0.3552], ["Ga", 0.5, 0.5, 0.3552], ["Ga", 0.6667, 0.8333, 0.3552], ["Ga", 0.5, 0.0, 0.3552], ["Ga", 0.6667, 0.3333, 0.3552], ["Ga", 0.8333, 0.6667, 0.3552], ["Ga", 0.8333, 0.1667, 0.3552], ["N", 0.1667, 0.6667, 0.3423], ["N", 0.3333, 1.0, 0.3423], ["N", 0.1667, 0.1667, 0.3423], ["N", 0.3333, 0.5, 0.3423], ["N", 0.5, 0.8333, 0.3423], ["N", 0.5, 0.3333, 0.3423], ["N", 0.6667, 0.6667, 0.3423], ["N", 0.8333, 1.0, 0.3423], ["N", 0.6667, 0.1667, 0.3423], ["N", 0.8333, 0.5, 0.3423], ["N", 0.0, 0.8333, 0.3423], ["N", 1.0, 0.3333, 0.3423], ["H", 0.3333, 1.0, 0.3218], ["H", 0.1667, 0.1667, 0.3218], ["H", 0.3333, 0.5, 0.3218], ["H", 0.5, 0.8333, 0.3218], ["H", 0.6667, 0.6667, 0.3218], ["H", 0.6667, 0.1667, 0.3218], ["H", 0.8333, 0.5, 0.3218], ["H", 0.0, 0.8333, 0.3218], ["H", 1.0, 0.3333, 0.3218], ["Ga", 0.9993, 0.5016, 0.9996], ["Ga", 0.1721, 0.8419, 0.9992], ["Ga", 0.9995, 0.0107, 0.001], ["Ga", 0.1681, 0.3362, 0.0008], ["Ga", 0.3391, 0.6731, 0.9975], ["Ga", 0.3385, 0.1781, 0.0024], ["Ga", 0.5, 0.5102, 0.999], ["Ga", 0.6727, 0.8338, 0.9995], ["Ga", 0.5062, 0.0076, 0.002], ["Ga", 0.6703, 0.3394, 0.0009], ["Ga", 0.8336, 0.6694, 0.001], ["Ga", 0.8375, 0.1689, 0.9983], ["N", 0.1687, 0.671, 0.0109], ["N", 0.3368, 0.0083, 0.0132], ["N", 0.1707, 0.1728, 0.0144], ["N", 0.3313, 0.5065, 0.013], ["N", 0.5049, 0.8363, 0.0119], ["N", 0.5072, 0.3452, 0.013], ["N", 0.6686, 0.6694, 0.0139], ["N", 0.829, 0.0031, 0.0138], ["N", 0.6713, 0.1723, 0.0133], ["N", 0.8374, 0.5061, 0.0136], ["N", 0.0043, 0.8411, 0.0113], ["N", 0.0019, 0.3358, 0.0124], ["Ga", 0.1671, 0.6667, 0.0511], ["Ga", 0.3335, 0.001, 0.0524], ["Ga", 0.1669, 0.1677, 0.0528], ["Ga", 0.3331, 0.5012, 0.0518], ["Ga", 0.5009, 0.8327, 0.0516], ["Ga", 0.5019, 0.3361, 0.0522], ["Ga", 0.6664, 0.6668, 0.0523], ["Ga", 0.8317, 0.0005, 0.0523], ["Ga", 0.668, 0.1675, 0.0521], ["Ga", 0.834, 0.5008, 0.0523], ["Ga", 0.0008, 0.8346, 0.0516], ["Ga", 1.0, 0.3331, 0.0517], ["N", 0.0, 0.5, 0.0651], ["N", 0.1667, 0.8333, 0.0651], ["N", 0.0, 0.0, 0.0651], ["N", 0.1667, 0.3333, 0.0651], ["N", 0.3333, 0.6667, 0.0651], ["N", 0.3333, 0.1667, 0.0651], ["N", 0.5, 0.5, 0.0651], ["N", 0.6667, 0.8333, 0.0651], ["N", 0.5, 0.0, 0.0651], ["N", 0.6667, 0.3333, 0.0651], ["N", 0.8333, 0.6667, 0.0651], ["N", 0.8333, 0.1667, 0.0651], ["Ga", 0.0, 0.5, 0.1044], ["Ga", 0.1667, 0.8333, 0.1044], ["Ga", 0.0, 0.0, 0.1044], ["Ga", 0.1667, 0.3333, 0.1044], ["Ga", 0.3333, 0.6667, 0.1044], ["Ga", 0.3333, 0.1667, 0.1044], ["Ga", 0.5, 0.5, 0.1044], ["Ga", 0.6667, 0.8333, 0.1044], ["Ga", 0.5, 0.0, 0.1044], ["Ga", 0.6667, 0.3333, 0.1044], ["Ga", 0.8333, 0.6667, 0.1044], ["Ga", 0.8333, 0.1667, 0.1044], ["N", 0.1667, 0.6667, 0.1173], ["N", 0.3333, 1.0, 0.1173], ["N", 0.1667, 0.1667, 0.1173], ["N", 0.3333, 0.5, 0.1173], ["N", 0.5, 0.8333, 0.1173], ["N", 0.5, 0.3333, 0.1173], ["N", 0.6667, 0.6667, 0.1173], ["N", 0.8333, 1.0, 0.1173], ["N", 0.6667, 0.1667, 0.1173], ["N", 0.8333, 0.5, 0.1173], ["N", 0.0, 0.8333, 0.1173], ["N", 1.0, 0.3333, 0.1173], ["Ga", 0.1667, 0.6667, 0.1566], ["Ga", 0.3333, 1.0, 0.1566], ["Ga", 0.1667, 0.1667, 0.1566], ["Ga", 0.3333, 0.5, 0.1566], ["Ga", 0.5, 0.8333, 0.1566], ["Ga", 0.5, 0.3333, 0.1566], ["Ga", 0.6667, 0.6667, 0.1566], ["Ga", 0.8333, 1.0, 0.1566], ["Ga", 0.6667, 0.1667, 0.1566], ["Ga", 0.8333, 0.5, 0.1566], ["Ga", 0.0, 0.8333, 0.1566], ["Ga", 1.0, 0.3333, 0.1566], ["N", 0.0, 0.5, 0.1695], ["N", 0.1667, 0.8333, 0.1695], ["N", 0.0, 0.0, 0.1695], ["N", 0.1667, 0.3333, 0.1695], ["N", 0.3333, 0.6667, 0.1695], ["N", 0.3333, 0.1667, 0.1695], ["N", 0.5, 0.5, 0.1695], ["N", 0.6667, 0.8333, 0.1695], ["N", 0.5, 0.0, 0.1695], ["N", 0.6667, 0.3333, 0.1695], ["N", 0.8333, 0.6667, 0.1695], ["N", 0.8333, 0.1667, 0.1695], ["Ga", 0.0, 0.5, 0.2088], ["Ga", 0.1667, 0.8333, 0.2088], ["Ga", 0.0, 0.0, 0.2088], ["Ga", 0.1667, 0.3333, 0.2088], ["Ga", 0.3333, 0.6667, 0.2088], ["Ga", 0.3333, 0.1667, 0.2088], ["Ga", 0.5, 0.5, 0.2088], ["Ga", 0.6667, 0.8333, 0.2088], ["Ga", 0.5, 0.0, 0.2088], ["Ga", 0.6667, 0.3333, 0.2088], ["Ga", 0.8333, 0.6667, 0.2088], ["Ga", 0.8333, 0.1667, 0.2088], ["N", 0.1667, 0.6667, 0.2217], ["N", 0.3333, 1.0, 0.2217], ["N", 0.1667, 0.1667, 0.2217], ["N", 0.3333, 0.5, 0.2217], ["N", 0.5, 0.8333, 0.2217], ["N", 0.5, 0.3333, 0.2217], ["N", 0.6667, 0.6667, 0.2217], ["N", 0.8333, 1.0, 0.2217], ["N", 0.6667, 0.1667, 0.2217], ["N", 0.8333, 0.5, 0.2217], ["N", 0.0, 0.8333, 0.2217], ["N", 1.0, 0.3333, 0.2217], ["H", 0.3333, 1.0, 0.2422], ["H", 0.1667, 0.1667, 0.2422], ["H", 0.3333, 0.5, 0.2422], ["H", 0.5, 0.8333, 0.2422], ["H", 0.6667, 0.6667, 0.2422], ["H", 0.6667, 0.1667, 0.2422], ["H", 0.8333, 0.5, 0.2422], ["H", 0.0, 0.8333, 0.2422], ["H", 1.0, 0.3333, 0.2422], ["P", 0.4297, 0.0373, 0.9027], ["O", 0.1177, 0.4935, 0.6286], ["O", 0.6938, 0.343, 0.964], ["O", 0.9909, 0.0842, 0.9695], ["P", 0.5425, 0.9041, 0.6641], ["Al", 0.3009, 0.2145, 0.9001], ["Al", 0.7298, 0.288, 0.8916], ["O", 0.0315, 0.2569, 0.6468], ["O", 0.4977, 0.4921, 0.7633], ["P", 0.4138, 0.1545, 0.6289], ["O", 0.3218, 0.0186, 0.644], ["O", 0.9427, 0.5269, 0.8055], ["O", 0.2656, 0.0598, 0.827], ["O", 0.5612, 0.7861, 0.6786], ["O", 0.4278, 0.6627, 0.9096], ["O", 0.4594, 0.5527, 0.7036], ["O", 0.3819, 0.1295, 0.9162], ["P", 0.5619, 0.8913, 0.8402], ["P", 0.6563, 0.9659, 0.6104], ["P", 0.4473, 0.6845, 0.8792], ["O", 0.7207, 0.8343, 0.9633], ["O", 0.0872, 0.4667, 0.8448], ["O", 0.1872, 0.5564, 0.7221], ["O", 0.8115, 0.9138, 0.8042], ["O", 0.0559, 0.2673, 0.8705], ["O", 0.0395, 0.4806, 0.7639], ["O", 0.9127, 0.8653, 0.9324], ["O", 0.1998, 0.3558, 0.9631], ["O", 0.5253, 0.9577, 0.5989], ["Al", 0.9894, 0.0464, 0.9365], ["O", 0.5881, 0.1138, 0.8999], ["O", 0.9294, 0.2313, 0.8263], ["O", 0.3149, 0.5914, 0.6685], ["O", 0.0701, 0.1059, 0.8171], ["O", 0.3564, 0.2464, 0.9671], ["O", 0.1107, 0.8896, 0.7348], ["O", 0.3037, 0.2572, 0.7958], ["O", 0.6639, 0.7282, 0.7407], ["O", 0.2409, 0.4402, 0.7613], ["O", 0.8215, 0.207, 0.9622], ["Al", 0.2563, 0.5679, 0.8303], ["O", 0.5314, 0.7581, 0.8259], ["O", 0.1025, 0.7244, 0.7722], ["O", 0.53, 0.4778, 0.6003], ["O", 0.0197, 0.4262, 0.6802], ["P", 0.0671, 0.594, 0.7887], ["O", 0.8869, 0.1666, 0.6868], ["O", 0.3758, 0.9001, 0.9215], ["O", 0.1774, 0.1648, 0.9312], ["O", 0.4055, 0.3007, 0.8727], ["P", 0.4663, 0.6167, 0.6778], ["O", 0.3514, 0.9803, 0.8767], ["O", 0.6711, 0.6636, 0.9252], ["O", 0.123, 0.9287, 0.6863], ["Al", 0.4901, 0.577, 0.9315], ["O", 0.3716, 0.3842, 0.9249], ["O", 0.8871, 0.8353, 0.7101], ["O", 0.22, 0.8725, 0.962], ["O", 0.9375, 0.0993, 0.9077], ["P", 0.1335, 0.3657, 0.625], ["O", 0.4487, 0.926, 0.8323], ["O", 0.1692, 0.0156, 0.7812], ["O", 0.7042, 0.0147, 0.8374], ["O", 0.5414, 0.8477, 0.8725], ["P", 0.8076, 0.7756, 0.8085], ["Al", 0.9491, 0.1405, 0.7179], ["Al", 0.7429, 0.2559, 0.6193], ["Al", 0.3937, 0.0417, 0.8427], ["O", 0.8, 0.9866, 0.73], ["O", 0.8198, 0.3463, 0.9222], ["O", 0.3425, 0.1461, 0.6017], ["P", 0.9748, 0.3218, 0.851], ["O", 0.3315, 0.6678, 0.603], ["O", 0.2082, 0.6233, 0.8014], ["P", 0.1984, 0.109, 0.8055], ["O", 0.8545, 0.3083, 0.8679], ["O", 0.5368, 0.21, 0.8457], ["O", 0.4343, 0.2813, 0.6447], ["O", 0.7432, 0.711, 0.8352], ["O", 0.5234, 0.5784, 0.6533], ["O", 0.3135, 0.6392, 0.8635], ["O", 0.9422, 0.7812, 0.8018], ["O", 0.3716, 0.5097, 0.8169], ["P", 0.0075, 0.1133, 0.8804], ["Al", 0.351, 0.4242, 0.7853], ["O", 0.0192, 0.8253, 0.6397], ["O", 0.9049, 0.8774, 0.759], ["P", 0.8235, 0.3414, 0.9526], ["Al", 0.8868, 0.0532, 0.8268], ["P", 0.7785, 0.7557, 0.9463], ["O", 0.4783, 0.564, 0.9659], ["O", 0.6802, 0.6682, 0.7891], ["Al", 0.2753, 0.6672, 0.636], ["O", 0.0092, 0.9595, 0.5998], ["O", 0.6589, 0.3895, 0.88], ["Al", 0.1705, 0.5835, 0.6879], ["O", 0.777, 0.1207, 0.6029], ["O", 0.5635, 0.1821, 0.6229], ["P", 0.0582, 0.9388, 0.7121], ["O", 0.0821, 0.293, 0.5979], ["O", 0.1358, 0.8185, 0.5988], ["O", 0.4205, 0.8321, 0.6451], ["O", 0.8198, 0.283, 0.6504], ["P", 0.9356, 0.2854, 0.6672], ["O", 0.2767, 0.3896, 0.6303], ["O", 0.1747, 0.7109, 0.6638], ["O", 0.6865, 0.8569, 0.599], ["P", 0.8111, 0.857, 0.7359], ["P", 0.0063, 0.8249, 0.6096], ["P", 0.2763, 0.2921, 0.9491], ["O", 0.1424, 0.1091, 0.8828], ["Al", 0.5523, 0.6008, 0.8344], ["P", 0.3551, 0.8754, 0.953], ["O", 0.5194, 0.6067, 0.8695], ["P", 0.5442, 0.3412, 0.8582], ["O", 0.5594, 0.015, 0.682], ["O", 0.9595, 0.47, 0.963], ["O", 0.0289, 0.302, 0.7332], ["P", 0.6511, 0.597, 0.7603], ["O", 0.8716, 0.6951, 0.5995], ["O", 0.9088, 0.0089, 0.8606], ["O", 0.0725, 0.0843, 0.7141], ["Al", 0.0473, 0.8479, 0.7707], ["O", 0.5672, 0.4453, 0.8364], ["O", 0.4859, 0.0007, 0.9648], ["O", 0.815, 0.6647, 0.9642], ["O", 0.346, 0.7369, 0.9606], ["Al", 0.1727, 0.8708, 0.6587], ["O", 0.7529, 0.561, 0.7504], ["O", 0.6707, 0.9685, 0.6414], ["Al", 0.4539, 0.4375, 0.6312], ["O", 0.8099, 0.3712, 0.5923], ["P", 0.1288, 0.4466, 0.7451]]}, "definitions": "The barrier for holes is the channel's valence edge less the insulator's, and that for electrons is the insulator's conduction edge less the channel's. By our own rule, the glass's valence edge passes over one filled level for every 20 anions, which in oxides usually puts it 0.2 to 0.7 eV under the highest, and with nitrogen can put it further. Its conduction edge passes over up to as many empty levels that are spread over fewer than ten atoms.", "run_times": ["r²SCAN and HSE06 on the channel's crystal (4 atoms): 11 s on 16 vCPUs (Intel Xeon).", "melt, quench and vibrations of the glass with PET-MAD, 6 runs (118 atoms): 1,364 to 1,932 s each on 4 vCPUs (AMD EPYC, Intel Xeon).", "r²SCAN relaxation of the glass in the DFT code, 6 runs (118 atoms): 126 to 935 s each on 16 vCPUs (AMD EPYC, Intel Xeon).", "levels of the glass in the DFT code, once with HSE06 and twice with dielectric-dependent PBE0, 6 runs (118 atoms): 244 to 458 s each on 16 vCPUs (AMD EPYC, Intel Xeon).", "melt and quench of the insulator on the channel with PET-MAD, 10 runs (301 atoms): 722 to 1,872 s each on 16 vCPUs (AMD EPYC, Intel Xeon).", "r²SCAN relaxation of the stack in the DFT code, 10 runs (391 atoms): 508 to 863 s each on 16 vCPUs (AMD EPYC, Intel Xeon)."]}